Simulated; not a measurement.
{"formula": "Tl3RhO3", "space_group": "P2_1/m", "property": "band gap", "method": {"name": "HSE06, without phonons or spin–orbit coupling, but for the values that name the coupling", "program": "dft", "known_error": "In our tests on 13 compounds of Ru, Rh or Os without moments, to which it gave under 2.3 eV, HSE06's gap was always wider than the measured one, by 0.35 eV on average."}, "notes": ["HSE06's band edges were sought on its k-mesh, at points where the ground state's bands lie at or near their edges, and where its own levels pointed to a narrower gap. So a place that symmetry doesn't fix is usually taken from those bands, and is only rough.", "The change that spin–orbit coupling makes to the gap is from HSE06 made self-consistent with it.", "Coordinates of k are in the reciprocal axes of the conventional cell."], "caution": "The crystal's structure or ground state is in some doubt; see the notes after the results.", "values": {"band_gap_eV": 0.51, "gap_type": "indirect", "valence_top_at": "near k = (0.5, 0.45, 0)", "conduction_bottom_at": "near k = (0.03, 0.49, −0.03)", "least_direct_gap_eV": 0.89, "least_direct_gap_at": "near k = (0.42, 0.47, 0.37)", "band_gap_with_spin_orbit_eV": 0.45, "least_direct_gap_with_spin_orbit_eV": 0.85}, "structure": {"cell": {"a": 7.63, "b": 3.256, "c": 9.974, "beta": 91.23}, "sites": [["Tl", "2e", 0.1293, 0.25, 0.3684], ["Tl", "2e", 0.6458, 0.25, 0.8878], ["Tl", "2e", 0.6558, 0.25, 0.3475], ["Rh", "2e", 0.0925, 0.25, 0.8887], ["O", "2e", 0.096, 0.25, 0.6826], ["O", "2e", 0.0804, 0.25, 0.0971], ["O", "2e", 0.7411, 0.25, 0.1123]], "relaxed_in": "r²SCAN+rVV10", "starting_structure": "a guess, made by putting other elements into another crystal's structure, and relaxing or resizing it with learned potentials"}, "ground_state": {"method": "r²SCAN+rVV10", "program": "dft", "energy_above_hull_meV_per_atom": 0, "band_gap_eV": 0.0, "band_gap_with_spin_orbit_eV": 0.0, "magnetic_order": "none"}, "notes_on_the_results": {"notes": ["The structure was relaxed as a metal's, since r²SCAN+rVV10 leaves it no gap.", "The remaining notes are on the crystal's structure and ground state.", "The ground state's bands, in r²SCAN+rVV10, touch or overlap only slightly, and that functional can close a real gap.", "Spin–orbit coupling takes the ground state's density of states at the Fermi level from 0.05 to 0.08 per eV per atom."]}, "run_times": {"this_property": ["HSE06 single point with band energies, 24 runs (14 atoms): from 19 s (48 k-points, bands at 11 k-points) to 90 s (72 k-points, bands at 14 k-points) on 16 vCPUs, summing to 19 min.", "HSE06 single point, 3 runs (14 atoms): from 20 s (30 k-points) to 30 s (72 k-points) on 16 vCPUs (Intel Xeon), summing to 79 s.", "HSE06+SOC single point with band energies, 7 runs (14 atoms, 48 k-points): from 2.7 min (bands at 14 k-points) to 6.3 min (bands at 15 k-points) on 32 vCPUs, summing to 31 min.", "Together these used 22 vCPU-hours."]}}